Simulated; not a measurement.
{"stack_from_the_bottom_up": "W(001) | about 7.5 F atoms per nm² | W(001)", "subject": "The electrical resistance and the adhesion of a join that holds foreign atoms, such as an etch, a precursor or the air leaves, as at the floor of a via in a chip's wiring.", "series": ["Conductors on both sides of about 7.5 F atoms per nm² (what changes is the conductor)", "About 7.5 foreign atoms per nm² between two crystals of W(001) (what changes is their element)"], "method": {"structure": "Plane-wave PAW r²SCAN in our DFT code, at 0 K, with a smooth cutoff centred on 570 eV and no spin–orbit coupling. The slab has 91 atoms and 60 Å², with vacuum beyond it and a dipole correction. Its crystals share one plane lattice, at which each bulk was relaxed along the normal. Each lead's outer planes keep that bulk's spacing, and the upper ones move as one block. The rest was relaxed with 12 k-points in the plane and 0.2 eV of Gaussian smearing, without spin.", "search": "The learned potentials PET-MAD-XS and PET-MAD proposed forms, in 1,305 relaxations and short anneals. Those varied each crystal's translation and twin, the foreign atoms' places, and the number of each lead's atoms at its face (by whole formula units), which come from or go to its bulk. 3 of 4 independent searches ended within 0.01 J/m² of PET-MAD's lowest. r²SCAN relaxed 13 forms, and the lowest that kept both leads' crystals whole is given. The faces, their orientation and the repeat were chosen, and the foreign atoms were kept at the join and from forming a gas's molecules, so their loss wasn't tried.", "resistance": "Landauer transmission at zero bias between two semi-infinite perfect crystals, from plane-wave PAW DFT in our DFT code, in r²SCAN, PBEsol, LAK (the meta-GGA of Lebeda, Aschebrock and Kümmel) and PBEsol+SOC (with spin–orbit coupling), all on one structure. The junction's potential comes from a slab of 163 atoms, with about 15 Å or more of each crystal, k-points that span 38 Å or more, a Gaussian smearing of 0.1 eV and no search for lower electronic states. Each crystal's potential comes from a bulk run of its own. The plane waves fade out smoothly around 570 eV in r²SCAN, 510 eV in PBEsol, 570 eV in LAK and 510 eV in PBEsol+SOC. The conductance per area, G, is averaged over the electrons' energies at 300 K, with the atoms at rest, and is summed over 86 inequivalent k-points in r²SCAN, on a fixed mesh of 14×12. With G₁ and G₂ the perfect crystals' ballistic conductances, the specific resistance is 1/G − (1/G₁ + 1/G₂)/2, a formula that takes the arriving electrons' directions to be randomised. 1 fΩ m² is 10⁻¹⁵ Ω m².", "adhesion": "The work of separation is the least that was found for a cut at the join, with the foreign atoms free to take any place on either face, so a fast crack may need more. The leads' atoms only relax after each such move, though that can rebuild a face. None comes from or goes to the bulk on parting, so the faces keep any vacancies of the join. The potentials relaxed 690 partings, and r²SCAN their best 6. Those came from two independent searches, whose works agreed within 0.01 J/m². They tried other places for the foreign atoms only in cuts that ran among them or within about a plane of the nearest, though then from any depth, and only relaxed the other cuts. Each half keeps the stack's plane lattice, and was shaken and relaxed by r²SCAN, with no other search for reconstructions. The energies are single points with 30 k-points and 0.15 eV of smearing, extrapolated to none, each with a search for lower electronic states, which tries other magnetic orders in r²SCAN only. PBEsol and RPBE use r²SCAN's structures, scaled evenly to their own mean volume of the two leads."}, "checks_and_errors": {"resistance": "This method missed its lab check. On sharp joins of 27 pairs of elemental metals, the main method differed from the resistances measured in cold, mostly sputtered multilayers by a factor of 1.8 on average, with 16 too high, and several off by over threefold. A magnet counted by a quarter of the sum of its two spins' resistances. Without the 4 pairs that mix most in those samples the mean factor was 1.6. Where two pairs' measurements differ by over 75%, it ordered them rightly 83% of the time. Through a layer of h-BN it was many orders of magnitude under the one measurement, whose transferred sheet may not have been in clean contact. We found no usable measurement for a conducting liner, a residue or a compound's join. As a second code, SIESTA with TBtrans repeated 88 of our smaller junctions in PBEsol, on the same structures and by the same formula. Of those, 53 had a liner or residue, and 81 were drawn at random. It gave no result on 2 more. It hadn't finished 2 more. Our DFT code's whole resistance differed from SIESTA's by a median 1.9%, and by at most 17%.", "adhesion": "Works of adhesion missed our lab check, on 12 similar pairs, nearly all with Cu. Clean cells at 0 K differed from the measurements, most of which were made hot, by 99% of their size on average (10 too high).", "our_tests_of_these_stacks": "In 12 stacks, longer leads with refined k-points moved the resistance by under 4%, but by 9% through graphene. In eight, denser k-points moved the work by under 1%. The structure is far less sure. Nearly tied forms have differed twofold in resistance. In ten such joins a repeat of 1.6 to 2 times the area, with nearly the same amount, changed the resistance by a median 11% and by up to 33%. It changed the work by a median 11% and by up to 43%, except that the weakest join's doubled. Those changes include any misses of the searches. In 12 drawn at random, a search of twice the effort from another seed ended over 0.01 J/m² lower twice and higher twice, by up to 0.09 J/m² (about 4% of a typical work). ", "limits": "A join with foreign atoms is in the lowest form that was found with the conductors' faces free to rearrange, and not as a process would leave it. Leads of one conductor are aligned or twinned, so their clean join has no ordinary grain boundary and little or no resistance, whereas two conductors' has its own. The repeat is too small for wide islands. Semilocal functionals can make an oxide or a halide conduct too well."}, "layers_in_r²SCAN": {"lower W": {"crystal": "bcc", "surface_cells": 6, "principal_strains_in_the_plane_percent": [0.0, 0.0], "strain_along_the_normal_percent": 0.0}, "F": {"atoms": {"F": 5}, "atoms_per_nm2": 8.3, "range_of_their_heights_A": 1.8}, "upper W": {"crystal": "bcc", "surface_cells": 6, "principal_strains_in_the_plane_percent": [0.0, 0.0], "strain_along_the_normal_percent": 0.0, "least_angle_between_its_closest_rows_and_those_of_the_crystal_below_deg": 0}, "the_conductor's_atoms_at_the_join_beyond_two_perfect_faces": 2}, "resistance": {"by_method": {"r²SCAN": {"specific_resistance_fOhm_m2": 1.67, "conductance_per_fOhm_m2": 0.3578, "perfect_crystal's_ballistic_conductance_per_fOhm_m2": 0.886, "percent_of_channels_reflected": 59.6, "change_in_the_resistance_on_every_other_k_point_percent": -1.2}, "PBEsol": {"specific_resistance_fOhm_m2": 1.51, "conductance_per_fOhm_m2": 0.3913, "perfect_crystal's_ballistic_conductance_per_fOhm_m2": 0.958, "percent_of_channels_reflected": 59.2, "change_in_the_resistance_on_every_other_k_point_percent": 0.1}, "LAK": {"specific_resistance_fOhm_m2": 1.95, "conductance_per_fOhm_m2": 0.3086, "perfect_crystal's_ballistic_conductance_per_fOhm_m2": 0.775, "percent_of_channels_reflected": 60.2, "change_in_the_resistance_on_every_other_k_point_percent": -2.1}, "PBEsol+SOC": {"specific_resistance_fOhm_m2": 1.81, "conductance_per_fOhm_m2": 0.3302, "perfect_crystal's_ballistic_conductance_per_fOhm_m2": 0.819, "percent_of_channels_reflected": 59.7, "change_in_the_resistance_on_every_other_k_point_percent": 0.1}}, "range_across_methods_as_percent_of_their_mean": 25.3, "what_it_adds_to_a_via_of_10_by_10_nm_in_r²SCAN_ohm": 16.7}, "adhesion": {"the weakest cut": {"work_of_separation_J_m2": {"r²SCAN": 2.92, "PBEsol": 3.0, "RPBE": 1.87}, "F_atoms_on_each_half": {"lower": 2, "upper": 3}, "outer_layers_of_each_relaxed_half_ending_at_its_face": {"lower": "6 W / 4 W / 2 F", "upper": "6 W / 4 W / 3 F"}, "work_functions_of_the_parted_faces_in_r²SCAN_eV": {"lower half": 5.12, "upper half": 5.76}}}, "other_low_forms": [{"r²SCAN_energy_over_the_given_form_J_m2": 0.052, "r²SCAN_specific_resistance_fOhm_m2": 1.72}, {"r²SCAN_energy_over_the_given_form_J_m2": 0.102, "the_conductor's_atoms_at_the_join_beyond_two_perfect_faces": 3, "r²SCAN_specific_resistance_fOhm_m2": 1.48}], "with_copper_for_comparison": {"Cu(111) | about 7.5 F atoms per nm² | Cu(111)": {"specific_resistance_fOhm_m2": {"r²SCAN": 1.11, "PBEsol": 1.05, "LAK": 1.14}, "work_of_separation_J_m2": {"r²SCAN": 1.47, "PBEsol": 1.47, "RPBE": 0.62}, "notes": ["On parting, 1 Cu of the leads moved by over 1 Å (up to 2.7), and the work includes whatever that rebuilding gains."]}}, "bonds_and_charges_in_r²SCAN": {"F": {"its_atoms": {"F": {"atoms": 5, "mean_bader_charge_e": -0.74, "mean_hirshfeld_moment_muB": 0.0}}, "their_neighbours": {"F-F": {"shortest_A": 2.2}, "F-W": {"shortest_A": 2.02, "within_2.42_A": {"for_each_atom": 2.6, "mean_A": 2.15}}}, "the_leads'_atoms_within_its_range_of_heights": {"W": {"atoms": 5, "mean_bader_charge_e": 0.18, "mean_hirshfeld_moment_muB": 0.0}}, "the_leads'_atoms_that_it_touches_beyond_that_range": {"W": {"atoms": 8, "mean_bader_charge_e": 0.27, "mean_hirshfeld_moment_muB": 0.0}}}, "the leads' deeper relaxed planes": {"lower W": {"W": {"atoms": 15, "mean_bader_charge_e": 0.03, "mean_hirshfeld_moment_muB": 0.0}}, "upper W": {"W": {"atoms": 18, "mean_bader_charge_e": 0.0, "mean_hirshfeld_moment_muB": -0.01}}}, "net_bader_charge_e_per_nm2": {"F": -6.1}}, "notes": ["From the bottom up, the repeat's layers of atoms around the F are 6 W / 6 W / 4 W + 3 F / 4 W + 2 F / 6 W / 6 W, with 1.6, 1.7, 1.5, 1.6 and 1.6 Å between their mean heights. The plane there that the fewest bonds between the leads' atoms cross has 52% as many as in the lower crystal, counting a bond as fading from 2.83 to 3.16 Å.", "r²SCAN found moments of up to 0.9 μB in the stack, 0.8 μB in the lower half and 0.8 μB in the upper half, counting the slab's far faces. The other methods' single points lost them, so those moments may be an artefact of r²SCAN."], "structure": {"about": "The relaxed slab. Its first 18 atoms and its next 18 are perfect crystal, which the lower and the upper lead continue.", "cell_A": [[7.0861, 0.0, 0.0], [2.8344, 8.5033, 0.0], [0.0, 0.0, 36.0]], "atoms_A": [["W", 3.543, 3.543, 9.669], ["W", 6.377, 4.96, 9.669], ["W", 2.126, 6.377, 9.669], ["W", 4.96, 7.795, 9.669], ["W", 4.96, 0.709, 9.669], ["W", 0.709, 2.126, 9.669], ["W", 1.417, 4.252, 8.084], ["W", 4.252, 5.669, 8.084], ["W", 7.086, 7.086, 8.084], ["W", 0.0, 0.0, 8.084], ["W", 2.834, 1.417, 8.084], ["W", 5.669, 2.834, 8.084], ["W", 6.377, 4.96, 6.5], ["W", 2.126, 6.377, 6.5], ["W", 4.96, 7.795, 6.5], ["W", 4.96, 0.709, 6.5], ["W", 0.709, 2.126, 6.5], ["W", 3.543, 3.543, 6.5], ["W", 6.38, 4.97, 25.503], ["W", 2.128, 6.388, 25.503], ["W", 4.963, 7.805, 25.503], ["W", 4.963, 0.719, 25.503], ["W", 0.711, 2.136, 25.503], ["W", 3.546, 3.553, 25.503], ["W", 1.42, 4.262, 27.088], ["W", 4.254, 5.679, 27.088], ["W", 7.089, 7.096, 27.088], ["W", 0.003, 0.01, 27.088], ["W", 2.837, 1.427, 27.088], ["W", 5.672, 2.845, 27.088], ["W", 3.546, 3.553, 28.672], ["W", 6.38, 4.97, 28.672], ["W", 2.128, 6.388, 28.672], ["W", 4.963, 7.805, 28.672], ["W", 4.963, 0.719, 28.672], ["W", 0.711, 2.136, 28.672], ["W", 7.109, 7.04, 17.622], ["W", 7.08, 0.008, 17.585], ["W", 1.477, 4.256, 17.556], ["W", 4.236, 5.703, 17.613], ["W", 2.141, 6.408, 16.018], ["W", 4.935, 0.719, 19.176], ["W", 2.828, 1.362, 14.262], ["W", 5.678, 2.849, 14.301], ["W", 1.459, 4.281, 14.435], ["W", 4.255, 5.648, 14.45], ["W", 7.095, 7.075, 14.456], ["W", 7.066, 0.007, 14.462], ["W", 0.704, 2.128, 12.847], ["W", 3.562, 3.537, 12.825], ["W", 6.376, 4.951, 12.831], ["W", 2.125, 6.377, 12.855], ["W", 4.963, 7.794, 12.844], ["W", 4.949, 0.718, 12.829], ["W", 5.672, 2.832, 11.222], ["W", 1.412, 4.254, 11.246], ["W", 4.25, 5.661, 11.252], ["W", 7.087, 7.084, 11.261], ["W", 0.006, -0.002, 11.252], ["W", 2.839, 1.414, 11.211], ["W", 4.964, 7.788, 19.156], ["W", 4.944, 7.718, 16.029], ["W", 0.725, 2.125, 19.276], ["W", 3.57, 3.564, 19.222], ["W", 6.379, 4.944, 19.157], ["W", 2.129, 6.378, 19.172], ["W", 7.091, 7.092, 20.747], ["W", 7.082, 0.013, 20.753], ["W", 2.815, 1.417, 20.767], ["W", 5.698, 2.845, 20.761], ["W", 1.429, 4.257, 20.752], ["W", 4.259, 5.678, 20.76], ["W", 2.13, 6.387, 22.336], ["W", 4.963, 7.806, 22.342], ["W", 4.97, 0.714, 22.346], ["W", 0.712, 2.138, 22.368], ["W", 3.54, 3.555, 22.348], ["W", 6.38, 4.972, 22.343], ["W", 4.256, 5.68, 23.921], ["W", 7.09, 7.094, 23.92], ["W", 0.002, 0.006, 23.924], ["W", 2.839, 1.425, 23.92], ["W", 5.67, 2.843, 23.92], ["W", 1.422, 4.265, 23.922], ["F", 5.719, 2.893, 16.324], ["F", 4.181, 2.164, 17.826], ["F", 2.828, 1.143, 16.327], ["F", 0.706, 2.089, 17.228], ["F", 2.42, 3.286, 16.026], ["W", 6.349, 4.964, 16.019], ["W", 4.995, 0.626, 16.02]]}, "run_times": ["r²SCAN relaxation of a bulk crystal, in our DFT code (1 atoms): 8 s on 16 vCPUs (AMD EPYC).", "r²SCAN relaxation of the bulk crystals on their common plane lattice, in our DFT code (1 atoms): 15 s on 16 vCPUs (Intel Xeon Platinum 8488C).", "search for the stack's forms with the learned potentials PET-MAD-XS and PET-MAD, 4 runs (86 to 91 atoms): 1,131 to 2,168 s each on 16 vCPUs (Intel Xeon).", "r²SCAN relaxation of the stack, in our DFT code, 13 runs (86 to 93 atoms): 447 to 1,755 s each on 16 vCPUs (AMD EPYC, AMD EPYC 9755, Intel Xeon, Intel Xeon 6975P-C, Intel Xeon Platinum 8259CL).", "r²SCAN single point of a strained bulk crystal, in our DFT code (1 atoms): 18 s on 16 vCPUs (AMD EPYC).", "r²SCAN single point, in our DFT code, in which at least one calculation stopped for want of memory, 3 runs: 677 to 1,597 s each on 16 vCPUs (Intel Xeon, Intel Xeon 6975P-C).", "r²SCAN single point, in our DFT code, 3 runs (91 to 92 atoms): 235 to 395 s each on one H100.", "search for the weakest cut with the learned potentials PET-MAD-XS and PET-MAD, 2 runs (91 atoms): 306 to 353 s each on 16 vCPUs (Intel Xeon).", "r²SCAN relaxation of one of the parted halves, in our DFT code, 12 runs (42 to 49 atoms): 88 to 247 s each on 16 vCPUs (AMD EPYC, AMD EPYC 9R45, Intel Xeon, Intel Xeon 6975P-C).", "r²SCAN single point, in our DFT code, 2 runs (42 to 49 atoms): 4,515 to 4,661 s each on 16 vCPUs (Intel Xeon).", "PBEsol relaxation of a bulk crystal, in our DFT code (1 atoms): 18 s on 16 vCPUs (Intel Xeon).", "PBEsol single point, in our DFT code, 2 runs (42 to 49 atoms): 181 to 608 s each on 16 vCPUs (AMD EPYC, Intel Xeon).", "RPBE relaxation of a bulk crystal, in our DFT code (1 atoms): 5 s on 16 vCPUs (AMD EPYC 9R45).", "RPBE single point, in our DFT code, 2 runs (42 to 49 atoms): 499 to 652 s each on 16 vCPUs (Intel Xeon).", "PBEsol single point, in our DFT code (91 atoms): 25 s on one H100.", "RPBE single point, in our DFT code (91 atoms): 27 s on one H100.", "r²SCAN transmission in our DFT code, 3 runs (163 to 164 atoms): 77 to 82 s each on one H100.", "PBEsol transmission in our DFT code (163 atoms): 72 s on one H100.", "LAK transmission in our DFT code (163 atoms): 81 s on one H100.", "PBEsol+SOC transmission in our DFT code (163 atoms): 366 s on one H100."]}